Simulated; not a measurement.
{"formula": "WMoS4", "space_group": "P-6m2", "property": "Bader charges", "method": {"name": "r²SCAN+rVV10, with Bader's analysis of the density", "program": "our DFT code", "known_error": "In our tests on over 100 crystals, our DFT code's and VASP's mean charges of an element differed by 0.01 e in the median, and by about 0.3 e at most, in perchlorates, where our DFT code's match a calculation with all the electrons."}, "notes": ["Sites are numbered by element in the order of the structure's list, and are given only where an element's atoms differ by 0.05 e or more.", "A Bader charge is not an oxidation state: in a salt it's usually smaller, and in an alloy it also counts how the atoms share the space.", "Our own script averages the atoms' charges, and gives any maximum of the density on a bond between two like atoms of a non-metal or metalloid to those atoms.", "The values leave out spin–orbit coupling."], "caution": "The crystal's structure or ground state is in some doubt; see the notes after the results.", "values": {"mean_charges_e": {"W": 1.45, "Mo": 1.31, "S": -0.69}, "charges_of_unlike_sites_e": {"S1": -0.66, "S2": -0.73}, "mean_basin_volumes_Å3": {"W": 12.7, "Mo": 12.4, "S": 20.9}}, "structure": {"cell": {"a": 3.171, "c": 12.464}, "sites": [["W", "1a", 0, 0, 0], ["Mo", "1d", "1/3", "2/3", 0.5], ["S", "2g", 0, 0, 0.3751], ["S", "2h", "1/3", "2/3", 0.1253]], "relaxed_in": "r²SCAN+rVV10", "starting_structure": "a calculated one from the Alexandria database"}, "ground_state": {"method": "r²SCAN+rVV10", "program": "our DFT code", "energy_above_hull_meV_per_atom": 0, "magnetic_order": "none"}, "notes_on_the_results": {"notes": ["The remaining notes are on the crystal's structure and ground state.", "The crystal's relaxation began in space group P3m1 with 6 atoms in the primitive cell, and ended within 0.03 Å of the higher symmetry of space group P-6m2.", "At its size, the gap in r²SCAN+rVV10 is typically 20 to 40% too narrow, by our tests, and can be under half the real one."]}, "run_times": {"this_property": ["Our DFT code, r²SCAN+rVV10 single point with Bader charges (6 atoms, 432 k-points): 15 s on 4 vCPUs (AMD EPYC)."]}}